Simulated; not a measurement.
{"material": "amorphous Hf₄₁Si₃₂Al₂₇ oxide", "nominal_atomic_percent": {"Al": 9.42, "Hf": 14.31, "O": 65.1, "Si": 11.17}, "how_its_cells_were_made": "The learned potential PET-MAD-S 1.6 cooled 6 melts of about 101 atoms (starting temperature 4200 to 4500 K) at 92 to 98 K/ps, with its pressure corrected to DFT's, to 45% of their starting temperature, and then to 300 K in a few ps. VASP, in r²SCAN+rVV10 without spin, then relaxed each glass's atoms and volume at 0 K. Springs kept the hot anions from pairing. So fast a quench leaves more disorder than a real glass has, and the composition may really crystallise or unmix.", "cell": "Number 3 of 6. One cell's values scatter about the glass's.", "atoms_in_the_cell": {"Al": 8, "Hf": 14, "O": 64, "Si": 12}, "structure": {"method": "A learned potential's quench, last relaxed in r²SCAN+rVV10 by our DFT code.", "cubic_cell_side_angstrom": 10.892, "positions_angstrom": {"Al": [[6.88, 6.0, 10.34], [4.73, 6.5, 5.2], [0.37, 2.68, 1.97], [0.31, 0.76, 6.84], [2.97, 1.98, 7.49], [0.67, 7.07, 10.76], [3.54, 5.77, 0.51], [10.41, 5.64, 2.76]], "Hf": [[7.55, 3.88, 8.4], [2.81, 9.29, 7.33], [7.56, 9.37, 10.14], [3.9, 9.24, 3.6], [9.28, 1.39, 4.05], [6.67, 4.0, 3.41], [1.7, 3.65, 10.05], [5.35, 3.22, 0.48], [9.34, 7.2, 5.33], [5.87, 7.24, 1.92], [3.55, 2.17, 3.0], [8.39, 10.01, 6.88], [5.07, 0.31, 5.65], [8.92, 3.43, 0.49]], "O": [[10.53, 1.58, 8.17], [0.42, 4.11, 5.8], [3.59, 5.94, 2.28], [3.01, 6.44, 4.9], [3.82, 0.47, 7.19], [4.79, 1.31, 1.24], [7.76, 6.52, 6.36], [3.58, 0.33, 3.8], [1.59, 7.73, 7.61], [5.38, 4.81, 5.04], [9.27, 5.85, 4.01], [3.83, 9.33, 5.59], [3.76, 8.87, 8.98], [1.57, 1.86, 6.22], [8.67, 2.14, 9.84], [6.79, 0.17, 6.58], [2.66, 3.32, 4.36], [4.05, 7.52, 0.31], [5.25, 7.17, 6.73], [7.24, 8.5, 8.12], [6.87, 5.75, 2.69], [8.75, 10.6, 8.86], [6.53, 3.39, 6.85], [10.61, 8.24, 4.05], [8.22, 10.8, 3.4], [10.53, 6.24, 6.87], [2.06, 2.38, 1.79], [10.04, 4.07, 2.1], [3.4, 10.24, 0.2], [2.09, 8.06, 2.96], [5.19, 2.22, 4.93], [3.58, 4.03, 10.85], [10.78, 7.15, 1.61], [9.74, 0.45, 5.84], [9.92, 8.56, 7.07], [2.42, 2.16, 9.09], [8.77, 9.96, 0.69], [9.34, 4.04, 7.6], [1.22, 10.33, 7.34], [3.87, 3.38, 6.94], [8.07, 2.82, 4.25], [8.07, 8.9, 5.16], [0.29, 2.32, 3.9], [6.68, 5.87, 8.58], [5.88, 10.0, 4.22], [1.15, 5.51, 3.27], [8.3, 4.95, 10.34], [10.68, 0.37, 10.54], [9.95, 1.31, 1.93], [0.09, 3.05, 0.14], [1.62, 8.48, 10.69], [1.78, 5.72, 10.86], [4.93, 3.54, 2.54], [0.94, 4.52, 8.43], [6.05, 10.47, 10.57], [5.05, 7.55, 3.79], [7.05, 7.61, 0.05], [7.24, 3.19, 1.54], [10.47, 7.23, 9.39], [5.54, 5.46, 0.44], [5.04, 9.48, 1.9], [7.38, 8.37, 2.64], [0.24, 9.84, 1.97], [6.25, 3.12, 9.68]], "Si": [[10.11, 10.75, 1.08], [10.78, 4.63, 7.24], [4.85, 10.65, 0.76], [3.18, 8.74, 10.48], [6.7, 7.07, 7.42], [1.27, 3.0, 5.05], [7.36, 9.49, 3.77], [9.72, 0.98, 9.37], [0.44, 8.37, 2.65], [5.15, 3.48, 6.01], [0.03, 7.54, 7.87], [2.49, 6.34, 3.39]]}}, "density": {"method": "The volume that VASP's r²SCAN+rVV10 gave after the learned potential's quench.", "known_error": "It was 4% from the measured density (root mean square) in 45 oxide glasses and dense films.", "g_per_cm3": 5.24}, "thermal_conductivity": {"method": "Calculated by the harmonic theory of Allen and Feldman, in r²SCAN+rVV10 without spin, by our plane-wave PAW DFT code. That relaxed the cell's atoms again at its volume, to 0.003 eV/Å, and found its force constants by perturbation theory, at 500 eV and Γ. They were interpolated to 4×4×4 wavevectors, with the long-ranged forces of the Born charges. A mode's diffusivity sums its couplings to the others by the heat flux, and we gave that sum's delta function a Gaussian's standard deviation of 1.3 meV, which is four spacings of the lower half of the modes. The modes have Bose–Einstein statistics, and the structure is frozen at every temperature. Anharmonicity, the long free paths of sound waves, any electrons' heat and a film's interfaces are left out.", "known_error": "It usually reads low, and it failed its check on films. For about 55 bulk oxide glasses at room temperature, it gave a median 0.8 of the measured value, and 0.65 to 1.1 for eight in ten. About a quarter of those were measured as diffusivities, which we multiplied by our own heat capacities. For 19 oxide and nitride films the median was 0.8 too, but that range was 0.5 to 1.6, and it predicted the changes between one laboratory's films no better than assuming none. In–Zn and In–Ga–Zn oxides read 0.45 to 0.75, and no oxide of Hf or Zr could be checked. Other temperatures are nearly unchecked, and the cold values can be much lower still, as Si₃N₄'s was at 100 K.", "at_300_k_w_per_m_k": 0.649, "along_x_y_and_z_at_300_k_w_per_m_k": [0.63, 0.646, 0.67], "by_temperature_w_per_m_k": {"100 K": 0.332, "150 K": 0.449, "200 K": 0.534, "250 K": 0.599, "300 K": 0.649, "400 K": 0.717, "500 K": 0.76, "600 K": 0.787}}, "dielectric_response": {"method": "Perturbation theory in r²SCAN+rVV10 by our DFT code, on a shifted 2×2×2 mesh, with the ions' part from the harmonic modes at Γ. One soft mode can dominate that part in a cell.", "known_error": "These weren't themselves checked against measurements. In 356 oxide cells both constants were a median 2% above those of a method in VASP, whose static constant erred by about 25% against measured oxides. That one was 1.6 to 1.8 times too high for five of nine films with much La or Zr, and only 0.4 to 0.6 of the four highest measured constants, those of Nb₂O₅, SrTa₂O₆, LaLuO₃ and a bismuth borate.", "electronic_dielectric_constant": 3.07, "static_dielectric_constant": 9.66, "mean_born_charges_e": {"Al": 2.82, "Hf": 4.62, "O": -2.01, "Si": 3.45}}, "run_times": ["r²SCAN+rVV10 relaxation, perturbation theory with a field and Allen–Feldman sums in our DFT code (98 atoms): 571 s on 16 vCPUs (AMD EPYC)."]}